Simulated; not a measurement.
{"formula": "K2Co(CO3)2·4H2O", "space_group": "P2_1/c", "property": "surface energy and band edges", "of": {"face": "(1 0 -1)", "termination": "2 H, with half a plane of O4H4 at 0.58 Å, O at 0.81 Å and KC at 1.60 Å beneath it as cut"}, "method": {"name": "r²SCAN+U+rVV10 (U = 2.3 eV on Co) on a slab, with HSE06 for the band edges that are marked so", "program": "dft", "known_error": "Magnets with a gap are untested, and on ten faces of other crystals ionisation energies were on average 0.8 eV too low in r²SCAN and 0.4 eV off in HSE06, and up to 1.7 and 1.1 too low. No slab in those tests had a U."}, "notes": ["The slab was started in the crystal's magnetic order, and no other was tried at the face.", "The band edges are the crystal's own, and leave out the face's states in the gap.", "The moments are sizes, for each element's outermost atoms, however deep those lie. Each is within a sphere whose radius is about 0.4 of its atom's shortest bond, so a change in that bond at the face changes the value by that alone.", "The cut isn't flat, but goes round some atoms.", "In the slab's middle, the orbitals that have a U started from the crystal's own filling. Near its faces they went on from a thinner slab's, which had started from that too. The free atoms were slightly shaken. The outer ions' other fillings weren't searched, and one may lie lower.", "The slab is bare and stoichiometric. A learned potential (PET-OMat) chose its cut and starting positions, from which r²SCAN+U+rVV10 relaxed it, with its middle held. A reconstruction may have been missed.", "The remaining notes are on the crystal's structure and ground state.", "In our tests on oxides, the gap in r²SCAN with a U missed measured ones by 0.5 eV on average, and was about as often too wide as too narrow.", "r²SCAN+U+rVV10 can choose the wrong magnetic order, or give one to a crystal that really has none."], "caution": "Some of these results are doubtful; see the notes after them.", "structure": {"cell": {"a": 6.674, "b": 6.151, "c": 12.075, "beta": 112.79}, "sites": [["K", "4e", 0.228, 0.1384, 0.3159], ["Co", "2a", 0, 0, 0], ["H", "4e", 0.1968, 0.6582, 0.3625], ["H", "4e", 0.2104, 0.6956, 0.9773], ["H", "4e", 0.3112, 0.1829, 0.574], ["H", "4e", 0.4315, 0.094, 0.1087], ["C", "4e", 0.2593, 0.6436, 0.1759], ["O", "4e", 0.1084, 0.727, 0.4033], ["O", "4e", 0.1235, 0.6975, 0.6508], ["O", "4e", 0.3009, 0.1619, 0.0487], ["O", "4e", 0.3169, 0.5484, 0.2782], ["O", "4e", 0.337, 0.5781, 0.0988]], "relaxed_in": "r²SCAN+U+rVV10 (U = 2.3 eV on Co)", "starting_structure": "a measured one from the Crystallography Open Database", "slab": {"atoms": 138, "thickness_A": 19.7, "surface_cell": {"a": 6.15, "b": 11.31, "gamma": 90.0}}}, "values": {"surface_energy_J_per_m2": 0.42, "ionisation_energy_eV": 5.16, "electron_affinity_eV": 1.38, "ionisation_energy_hse06_eV": 5.78, "electron_affinity_hse06_eV": 0.79, "gap_at_face_eV": 3.54, "filled_surface_states_above_valence_top_eV": 0.23, "tensile_surface_stress_averaged_over_directions_N_per_m": 0.0, "outer_atoms_move_out_from_slab_middle_A": {"H": {"least": -0.07, "greatest": 0.07}}, "moment_within_spheres_of_topmost_atoms_μB": {"Co": 2.62}, "their_moment_within_spheres_in_the_crystal_μB": {"Co": 2.64}}, "ground_state": {"method": "r²SCAN+U+rVV10", "program": "dft", "energy_above_hull_meV_per_atom": 0, "magnetic_order": "ferromagnetic", "kind_of_order_is_decided_in_this_method": false}, "notes_on_the_results": {"notes": ["In HSE06 the crystal and the slab may have their open shells in different states, so its band edges are less sure.", "The cut breaks 8.6 K–O (2.70 to 2.93 Å) bonds per nm², besides 2.9 K–O (2.97 Å) contacts and 5.8 H···O (1.66 to 1.73 Å) hydrogen bonds, for the two new faces together.", "The remaining notes are on the crystal's structure and ground state.", "The magnetic order is undecided, since the lowest states are too close to rank with confidence."]}, "run_times": {"this_property": ["The learned potential PET-OMat, first guess at the structure, which DFT may not use (46 atoms): 17 s on 4 vCPUs (AMD EPYC).", "The learned potential PET-OMat, screening and relaxations of candidate slabs, 4 runs: from 5.4 min (at most 96 atoms, 1 face) to 23 min (at most 200 atoms, 8 faces) on 16 vCPUs (AMD EPYC), summing to 49 min.", "r²SCAN+U+rVV10 relaxation in a fixed cell, 9 runs (spin-polarised): from 62 s (46 atoms, 32 k-points, 6 steps) to 8.1 min (92 atoms, 6 k-points, cell with vacuum, 7 steps) on 16 vCPUs, summing to 28 min.", "r²SCAN+U+rVV10 single point, 12 runs (spin-polarised): from 21 s (46 atoms, 40 k-points) to 2.1 min (138 atoms, 8 k-points, cell with vacuum) on 16 vCPUs (AMD EPYC), summing to 12 min.", "r²SCAN+U+rVV10 single point with band energies, 5 runs (spin-polarised): from 12 s (46 atoms, 18 k-points, bands at 1 k-point) to 4.9 min (138 atoms, 8 k-points, bands at 17 k-points, cell with vacuum) on 16 vCPUs (AMD EPYC), summing to 14 min.", "HSE06 single point with band energies (46 atoms, 12 k-points, bands at 2 k-points, spin-polarised): 77 s on 16 vCPUs (AMD EPYC).", "HSE06 single point, 3 runs (92 atoms, spin-polarised, cell with vacuum): from 2.2 min (2 k-points) to 4.8 min (4 k-points) on 16 vCPUs (AMD EPYC), summing to 9.6 min.", "Together these used 31 vCPU-hours.", "These runs were for 3 cuts of its faces together."]}}